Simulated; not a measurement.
{"formula": "SiC", "space_group": "R3m", "property": "point defect", "of": {"defect": "P on C's site", "site": ["C", "3a", 0, 0, 0.1146]}, "method": {"name": "r²SCAN supercell at one k-point, searched from several starting structures in PBEsol, corrected for its size, and set against HSE06's band edges", "program": "VASP 6.6.1, with our DFT code for the band edges and the permittivity, and pydefect 0.10.1 for the correction"}, "notes": ["The remaining notes are on the crystal's structure and ground state.", "The gap in r²SCAN is typically 20 to 30% too narrow, by our tests."], "caution": "Some of these results are doubtful; see the notes after them.", "structure": {"cell": {"a": 3.079, "c": 60.41}, "sites": [["Si", "3a", 0, 0, 0], ["Si", "3a", 0, 0, 0.0834], ["Si", "3a", 0, 0, 0.2083], ["Si", "3a", 0, 0, 0.2917], ["Si", "3a", 0, 0, 0.4584], ["Si", "3a", 0, 0, 0.5833], ["Si", "3a", 0, 0, 0.7084], ["Si", "3a", 0, 0, 0.8333], ["C", "3a", 0, 0, 0.0312], ["C", "3a", 0, 0, 0.1146], ["C", "3a", 0, 0, 0.2395], ["C", "3a", 0, 0, 0.3229], ["C", "3a", 0, 0, 0.4896], ["C", "3a", 0, 0, 0.6147], ["C", "3a", 0, 0, 0.7397], ["C", "3a", 0, 0, 0.8646]], "relaxed_in": "r²SCAN", "starting_structure": "a measured one from the Crystallography Open Database"}, "values": {"host_band_gap_eV": 2.61, "stable_charges": [1, 0], "transition_levels": [{"charges": "+1/0", "above_valence_band_eV": 2.54, "below_conduction_band_eV": 0.06, "kind": "shallow donor"}], "formation_energy_with_fermi_level_at_valence_band_top_eV": {"+1": -0.07, "0": 2.47}, "formation_energy_with_fermi_level_in_mid_gap_eV": 1.23, "growth_for_these_energies": {"favours_the_defect": "most", "chemical_potentials_from_elements_at_0_K_eV": {"P": -0.11, "C": -0.35}, "in_equilibrium_with": ["solid SiP from the Materials Project"]}}, "measured": ["Measured on SiC (6H, P63mc): defect level below the conduction band 80 meV (for P, donor, shallowest level).", "Measured on SiC (6H, P63mc): defect level below the conduction band 110 meV (for P, donor, cubic site).", "Measured on SiC (6H, P63mc): defect level below the conduction band 0.085 eV (for P, donor, shallower of two levels).", "Measured on SiC (6H, P63mc): defect level below the conduction band 130 meV (for P, donor, cubic site).", "Measured on SiC (6H, P63mc): defect level below the conduction band 0.135 eV (for P, donor).", "Measured on SiC (4H, P63mc): defect level below the conduction band 53 meV (for P, 300 K, donor, hexagonal site)."], "ground_state": {"method": "r²SCAN", "program": "our DFT code", "energy_above_hull_meV_per_atom": 0, "magnetic_order": "none"}, "notes_on_the_results": {"notes": ["Charges from +1 to −1 were calculated, in a supercell of 144 atoms whose images lie 9.2 Å apart. There, at one mean-value k-point, away from Γ, VASP relaxed twelve defect structures with PBEsol, and then, with r²SCAN, the best at each charge that the defect held. A relaxation stops, often at its first step in the second functional, once it is predicted to gain under 4 meV more in the first or 8 meV in the second, and that gain is counted. One that runs out of steps may have up to 50 meV left. The size correction (after Kumagai and Oba) uses a static permittivity of 9.8 to 10.1 by axis. Of three sites it is on the one that is lowest at a charge of +1, by 0.08 and 0.13 eV in PBEsol. Its other charges were started only there, and on another site its levels may differ. Of the eight sites that C has, only three were calculated.", "Aligned by the mean electrostatic potential, HSE06's valence-band top lies 0.49 eV below r²SCAN's, and its conduction-band bottom 0.02 eV above r²SCAN's, whose gap is 2.10 eV with the supercell's settings. Unless it is said below, a deep level stays put while those edges move, so its depth changes by that edge's shift.", "The level (+1/0) is shallow: no deeper state of its electron was found by a search that began in PBEsol, and a hydrogen-like model with a calculated band mass of 0.47 free-electron masses binds it by roughly 0.065 eV.", "At a charge of +1, it has 4 Si at 2.13 Å, where C had 4 Si at 1.89 Å.", "At a charge of −1 the extra electrons spread widely from each of the search's usual starting structures that settled in PBEsol, whose conduction band lies too low. So four distorted starting structures were relaxed again at a k-point where that band lies 0.54 eV higher. None gave a settled structure with those electrons localised in the gap. A DX centre isn't ruled out.", "With the Fermi level less than 0.07 eV above the valence-band top its energy is below zero, so it would form until it had pushed the Fermi level back.", "Only the nearest neighbours are listed, so longer bonds may be left out. HSE06 often makes so wide a gap too narrow, by a few tenths of an eV or, in the widest, by over 2 eV, so levels may lie further from one edge or both than is given, and one just inside the true gap may be missed. The edges' error also passes into the formation energies of charged states, and of those with a shallow or localised carrier."], "on_the_method": {"known_error": "Twenty donors' levels were 0.15 eV from measured ones on average, but the seven deeper than 0.1 eV were 0.4 off and the worst 1.4; formation energies were 0.5 eV off for Schottky and Frenkel pairs, nearly all in halides, and a like calculation of neutral oxygen vacancies was 0.8 eV off."}}, "run_times": {"this_property": ["Our DFT code, r²SCAN single point (16 atoms, 64 k-points): 6 s on 4 vCPUs (Intel Xeon 6975P-C).", "Our DFT code, HSE06 single point with band energies (16 atoms, 64 k-points, bands at 1 k-point): 32 s on 16 vCPUs (Intel Xeon).", "Our DFT code, r²SCAN single point with band energies (16 atoms, 121 k-points, bands at 4 k-points): 5 s on 4 vCPUs (AMD EPYC 9R45).", "Our DFT code, r²SCAN DFPT Γ-point phonons, permittivity and Born charges with their ground state (16 atoms, 64 k-points, further k-points of its own for the field's response): 25 s on 16 vCPUs (AMD EPYC).", "pydefect, finite-size charge corrections, 11 runs: 2 to 3 s each on 4 vCPUs (AMD EPYC), summing to 29 s.", "Its runs, timed or not, include those on the perfect crystal, and any on an element, but not those behind its hull of competing phases."]}}